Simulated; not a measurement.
{"formula": "Sr3Nb2O7", "space_group": "I4/mmm", "property": "phonon spectrum", "method": {"name": "harmonic phonons by finite displacements in r²SCAN", "program": "Our DFT code for the forces and phonopy 4.13 for the interpolation, with our own scripts for the force constants and sums", "known_error": "In our tests of r²SCAN, 11 of 136 crystals with a measured structure had an imaginary mode, and in 7 crystals whose lowest mode was at 20i to 73i cm⁻¹, VASP's lay within 9 cm⁻¹ of it."}, "notes": ["The force constants are from frozen waves at 10 distinct wavevectors, on a superlattice that is at least 11 Å across. The softest waves were calculated again with more k-points.", "The electrons are smeared by 0.15 eV, which weakens any anomaly that comes from the Fermi surface.", "The zone's boundary is listed only where a wave doubles the cell.", "In a metal an imaginary mode can depend on the functional: in our test on a compound without moments, one of about 70i cm⁻¹ in r²SCAN was a real 75 in PBEsol.", "The k-points can move a metal's low modes far: in our tests a denser mesh raised one by half in one metal, and made a large imaginary one real in another.", "The dispersion's lines are in the reciprocal axes of the conventional cell, and run from Γ up to the wave that doubles the primitive cell.", "A negative frequency is an imaginary one.", "Wavevectors q are in the reciprocal axes of the conventional cell."], "caution": "Some of these results are doubtful; see the notes after them.", "values": {"has_imaginary_modes": true, "most_imaginary_frequency_cm-1": -58, "most_imaginary_at": "q = (1/2, 1/2, 0)", "highest_frequency_cm-1": 749, "optical_frequencies_at_gamma_cm-1": [77, 77, 77, 77, 109, 109, 119, 119, 128, 171, 184, 195, 195, 200, 225, 225, 313, 313, 328, 335, 358, 358, 367, 367, 396, 456, 471, 591, 600, 611, 611, 621, 621], "frequencies_at_zone_boundary_cm-1": {"q = (1/2, 1/2, 0)": [-58, 37, 42, 56, 61, 81, 97, 104, 104, 120, 144, 147, 150, 155, 200, 213, 223, 249, 267, 324, 324, 355, 356, 367, 368, 421, 425, 428, 428, 482, 495, 641, 664, 694, 719, 749], "q = (0, 0, 1)": [47, 47, 53, 53, 84, 84, 95, 110, 110, 113, 113, 115, 136, 186, 191, 191, 212, 229, 229, 312, 312, 327, 335, 358, 358, 367, 367, 417, 425, 493, 584, 604, 611, 611, 621, 621], "q = (1/2, 0, 1/2)": [70, 76, 88, 88, 96, 98, 106, 124, 124, 128, 142, 146, 186, 186, 225, 228, 229, 242, 265, 299, 301, 307, 338, 344, 378, 398, 405, 426, 463, 501, 507, 598, 600, 606, 641, 677]}, "dispersion_cm-1": {"(ζ, 0, 0)": {"ζ = 0": [0, 0, 0, 77, 77, 77, 77, 109, 109, 119, 119, 128, 171, 184, 195, 195, 200, 225, 225, 313, 313, 328, 335, 358, 358, 367, 367, 396, 456, 471, 591, 600, 611, 611, 621, 621], "ζ = 1/2": [73, 75, 88, 88, 95, 97, 101, 124, 124, 126, 146, 155, 167, 199, 225, 226, 228, 243, 265, 299, 301, 307, 338, 344, 380, 393, 410, 423, 464, 499, 509, 598, 600, 606, 641, 677], "ζ = 1": [47, 47, 53, 53, 84, 84, 95, 110, 110, 113, 113, 115, 136, 186, 191, 191, 212, 229, 229, 312, 312, 327, 335, 358, 358, 367, 367, 417, 425, 493, 584, 604, 611, 611, 621, 621]}, "(ζ, ζ, 0)": {"ζ = 0": [0, 0, 0, 77, 77, 77, 77, 109, 109, 119, 119, 128, 171, 184, 195, 195, 200, 225, 225, 313, 313, 328, 335, 358, 358, 367, 367, 396, 456, 471, 591, 600, 611, 611, 621, 621], "ζ = 1/4": [72, 83, 84, 86, 90, 97, 102, 118, 130, 144, 152, 167, 173, 174, 214, 216, 218, 236, 256, 261, 306, 326, 331, 335, 358, 392, 398, 403, 437, 475, 528, 617, 629, 647, 654, 662], "ζ = 1/2": [-58, 37, 42, 56, 61, 81, 97, 104, 104, 120, 144, 147, 150, 155, 200, 213, 223, 249, 267, 324, 324, 355, 356, 367, 368, 421, 425, 428, 428, 482, 495, 641, 664, 694, 719, 749]}, "(0, 0, ζ)": {"ζ = 0": [0, 0, 0, 77, 77, 77, 77, 109, 109, 119, 119, 128, 171, 184, 195, 195, 200, 225, 225, 313, 313, 328, 335, 358, 358, 367, 367, 396, 456, 471, 591, 600, 611, 611, 621, 621], "ζ = 1/2": [27, 27, 55, 67, 67, 82, 82, 109, 109, 116, 116, 128, 153, 185, 193, 193, 208, 227, 227, 313, 313, 327, 335, 358, 358, 367, 367, 405, 439, 485, 587, 603, 611, 611, 621, 621], "ζ = 1": [47, 47, 53, 53, 84, 84, 95, 110, 110, 113, 113, 115, 136, 186, 191, 191, 212, 229, 229, 312, 312, 327, 335, 358, 358, 367, 367, 417, 425, 493, 584, 604, 611, 611, 621, 621]}}, "density_of_states": {"bin_width_cm-1": 40, "percent_of_modes": [0, 6, 16, 11, 8, 8, 5, 4, 9, 6, 6, 2, 3, 1, 0, 8, 4, 2, 0], "percent_imaginary": 0.3}, "mean_frequency_cm-1": null, "zero_point_energy_meV_per_atom": null, "vibrational_entropy_J_per_K_mol_atoms": null, "isochoric_heat_capacity_J_per_K_mol_atoms": null}, "structure": {"cell": {"a": 4.022, "c": 20.754}, "sites": [["Sr", "2a", 0, 0, 0], ["Sr", "4e", 0, 0, 0.1862], ["Nb", "4e", 0, 0, 0.4024], ["O", "2b", 0, 0, 0.5], ["O", "4e", 0, 0, 0.3027], ["O", "8g", 0, 0.5, 0.0969]], "relaxed_in": "r²SCAN", "starting_structure": "a calculated one, made by putting other elements into a structure from the Materials Project or the Crystallography Open Database and relaxing it with the learned potential PET-OMat"}, "ground_state": {"method": "r²SCAN", "program": "our DFT code", "energy_above_hull_meV_per_atom": 12, "magnetic_order": "none"}, "notes_on_the_results": {"notes": ["There are imaginary modes at 2 of the 10 wavevectors that were calculated. The lowest calculated mode is 58i cm⁻¹ at q = (1/2, 1/2, 0). It has 76% of its kinetic energy on O and 23% on Sr. O moves furthest. So the crystal, as calculated, would distort at 0 K, unless zero-point motion prevents it. Heat can make such a structure stable, which harmonic phonons can't show.", "The sums over the modes don't count as values, since they need every mode to be real. With every imaginary mode, which is 0.3% of all, taken as a real one of the same size, the sums over the zone give a mean frequency of 293 cm⁻¹, a zero-point energy of 54.5 meV per atom, and at 298 K an entropy of 24.7 and a heat capacity of 20.5 J/(K·mol of atoms). The lowest gap in the spectrum runs from 591 to 598 cm⁻¹.", "It's calculated as a metal, without LO–TO splitting, so if the real crystal has a gap, the top of each band of modes may be too low."]}, "run_times": {"this_property": ["Our DFT code, r²SCAN single point (12 atoms, 576 k-points): 17 s on 4 vCPUs (AMD EPYC).", "Our DFT code, r²SCAN single point, 86 runs: from 11 s (12 atoms, 1,152 k-points) to 6.2 min (48 atoms, 288 k-points) on 16 vCPUs, summing to 2.3 h.", "phonopy, phonon spectrum and thermal properties from given force constants (12 atoms): 3 s on 4 vCPUs (Intel Xeon).", "phonopy, phonon density of states from given force constants (12 atoms): 2 s on 4 vCPUs (Intel Xeon).", "phonopy, phonon dispersion from given force constants (12 atoms): 2 s on 4 vCPUs (Intel Xeon).", "Together these used 37 vCPU-hours."]}}